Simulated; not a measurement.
{"formula": "Ru4Al13", "space_group": "C2/m", "property": "relaxed structure and formation energy", "method": {"name": "r²SCAN", "program": "dft", "known_error": "On alloys and other crystals with few anions or none in our tests, it missed measured formation enthalpies by 0.05 eV per atom and volumes by 1.5% on average. Its competing phases and elements may have used any of our builds. Put on one zero, their energies agreed within 0.13 meV per atom in nine of ten, but about one magnetic run in fifty ended in another state."}, "notes": ["A learned potential took the relaxation's first steps, and DFT finished it. No distortion of lower symmetry was looked for, except any that an order of spins or orbitals brings, so the crystal may be unstable against one.", "The hull is built from a list of measured and predicted phases of these elements, in the same method. Most of those were relaxed by a learned potential and then loosely by DFT, which in a few left the potential's cell as it was.", "In our tests the cohesive energies of 22 transition metals missed by 0.4 eV per atom on average, and a compound carries its elements' errors in proportion.", "The states at the Fermi level are averaged over about 0.1 eV.", "A label such as Ru1 counts that element's sites, in the structure's order.", "A crystal with this formula and space group has been made, but this one began from another, predicted structure, and needn't have the same arrangement of atoms.", "The formation energy is relative to hcp Ru and fcc Al."], "values": {"formation_energy_eV_per_atom": -0.57, "energy_above_hull_meV_per_atom": 0, "cohesive_energy_eV_per_atom": 4.8, "band_gap_eV": 0.0, "states_at_fermi_level_per_eV_per_atom": 0.26, "unenhanced_sommerfeld_coefficient_mJ_per_K2_per_mol_of_atoms": 0.62, "density_g_per_cm3": 4.87, "volume_Å3_per_atom": 15.15, "magnetic_order": "none", "dimensions_of_bonding": 3, "is_polar": false, "nearest_neighbours_Å": {"Ru–Al": 2.45, "Al–Al": 2.59}, "neighbours": {"Ru1": "11 Al at 2.45 to 2.90 Å", "Ru2": "10 Al at 2.51 to 2.74 Å and 1 Ru at 3.19 Å [1 more Al at 3.10 Å]", "Al1": "8 Al (2 at 2.59, 2 at 2.66 and 4 at 2.93 Å) and 4 Ru at 2.63 Å", "Al2": "3 Ru (1 at 2.45 and 2 at 2.51 Å) and 6 Al (1 at 2.66, 2 at 2.74 and 3 at 2.78 Å)", "Al3 and Al5": "3 Ru at 2.55 to 2.68 Å and 7 Al at 2.59 to 2.91 Å", "Al4": "3 Ru (2 at 2.51 and 1 at 2.90 Å) and 8 Al (7 at 2.63 to 2.91 and 1 at 3.28 Å)", "Al6": "3 Ru (1 at 2.58, 1 at 2.61 and 1 at 2.63 Å) and 10 Al at 2.73 to 3.36 Å", "Al7": "7 Al at 2.62 to 2.87 Å and 4 Ru (1 at 2.66, 1 at 2.74 and 2 at 2.82 Å)"}, "lowest_mixture_of_other_formulas": [{"formula": "RuAl6", "space_group": "Cmcm", "share_of_atoms": 0.515, "formation_energy_eV_per_atom": -0.346, "structure_is_from": "the Materials Project"}, {"formula": "RuAl2", "space_group": "Fddd", "share_of_atoms": 0.485, "formation_energy_eV_per_atom": -0.769, "structure_is_from": "the Materials Project"}], "energy_above_that_mixture_meV_per_atom": -19}, "structure": {"cell": {"a": 17.539, "b": 4.177, "c": 7.837, "beta": 116.2}, "sites": [["Ru", "4i", 0.205, 0, 0.7082], ["Ru", "4i", 0.4896, 0, 0.192], ["Al", "2a", 0, 0, 0], ["Al", "4i", 0.0868, 0, 0.7947], ["Al", "4i", 0.0895, 0, 0.3657], ["Al", "4i", 0.2424, 0, 0.3827], ["Al", "4i", 0.2966, 0, 0.0812], ["Al", "4i", 0.3701, 0, 0.839], ["Al", "4i", 0.4149, 0, 0.4334]], "relaxed_in": "r²SCAN", "before_relaxation": {"source": "a guess, made by putting other elements into another crystal's structure, and relaxing or resizing it with learned potentials", "space_group": "C2/m", "cell": {"a": 17.507, "b": 4.206, "c": 7.752, "beta": 115.87}, "sites": [["Ru", "4i", 0.2052, 0, 0.7064], ["Ru", "4i", 0.4893, 0, 0.1932], ["Al", "2a", 0, 0, 0], ["Al", "4i", 0.0872, 0, 0.7947], ["Al", "4i", 0.0881, 0, 0.3669], ["Al", "4i", 0.2413, 0, 0.3825], ["Al", "4i", 0.2951, 0, 0.0826], ["Al", "4i", 0.3702, 0, 0.8387], ["Al", "4i", 0.4155, 0, 0.4335]]}}, "notes_on_the_results": {"notes": ["Another structure of this formula, one from the Materials Project in space group C2/m too, lies 2 meV per atom below the crystal, which counts as a tie, and has nearly the same volume.", "The relaxed crystal is itself among the listed phases.", "No moments survive from a start with parallel spins."]}, "run_times": {"relaxation_and_ground_state": ["The learned potential PET-MAD, first guess at the structure, which DFT may not use (17 atoms): 10 s on 4 vCPUs (AMD EPYC).", "r²SCAN single point (17 atoms, 40 k-points, spin-polarised): 12 s on 4 vCPUs (AMD EPYC).", "r²SCAN single point, 3 runs (17 atoms): from 5 s (135 k-points, light settings) to 11 s (384 k-points) on 16 vCPUs (AMD EPYC), summing to 24 s.", "r²SCAN relaxation (17 atoms, 160 k-points, 8 steps): 11 s on 16 vCPUs (AMD EPYC).", "r²SCAN single point with band energies (17 atoms, 200 k-points, bands at 282 k-points): 16 s on 16 vCPUs (AMD EPYC).", "Together these used 15 vCPU-minutes."]}}